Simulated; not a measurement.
{"formula": "K3AgNp2Se6", "space_group": "C2/m", "property": "Mössbauer parameters", "of": {"nucleus": "237Np"}, "method": {"name": "r²SCAN+rVV10", "program": "dft", "known_error": "In our tests its isomer shifts missed 6 measured ones by 6 mm/s on average, of a range of 92."}, "notes": ["The parameters are for atoms at rest. They are calculated with harder PAW data than usual. Velocities are for the γ ray of 59.54 keV. The coupling is eQVzz, for the ground level's tabulated quadrupole moment Q of +3886 mb (Stone, IAEA, INDC(NDS)-0833, 2021).", "The isomer shift is against NpAl₂, from the density at the nucleus by a straight line that is fitted to the measured shifts of 6 sites. So few sites, of which only one is in a metal, make the known error itself unsure. The one of Np(VI) was missed by 16 mm/s when it was left out of the fit. We haven't compared this nucleus's calculated couplings with measured ones.", "Spin–orbit coupling is left out, which can move the gradients at and beside Np. In our tests it moved some heavy elements' by next to nothing, and Bi's in Bi₂Se₃ by over half.", "The gradients are those of the magnetic state, whose order, uneven filling of the orbitals or slight distortion can give a site a gradient or an asymmetry that the structure's symmetry forbids.", "The remaining notes are on the crystal's structure and ground state.", "A partly filled 5f shell has several states in r²SCAN, and a calculation can end in one that is up to 0.1 eV per atom above the lowest, with another gap and another ranking of the magnetic orders.", "The ground state's moments on neptunium are the spins alone, without the orbital moments that spin–orbit coupling brings. The real moments on neptunium, and their order, may be quite different, or they may vanish.", "r²SCAN puts the filled 5f levels of neptunium too high and the empty ones too low, so the real gap may be much wider than r²SCAN's.", "r²SCAN+rVV10 can choose the wrong magnetic order, or give one to a crystal that really has none."], "structure": {"cell": {"a": 7.246, "b": 12.546, "c": 7.912, "beta": 107.57}, "sites": [["K", "2a", 0, 0, 0], ["K", "4g", 0, 0.3417, 0], ["Ag", "2d", 0, 0.5, 0.5], ["Np", "4h", 0, 0.1675, 0.5], ["Se", "4i", 0.2217, 0, 0.705], ["Se", "8j", 0.2443, 0.3255, 0.7099]], "relaxed_in": "r²SCAN+rVV10", "starting_structure": "a calculated one from the Alexandria database"}, "values": {"sites": {"Np": {"isomer_shift_mm_per_s": 2, "quadrupole_coupling_mm_per_s": null}}}, "ground_state": {"method": "r²SCAN+rVV10", "program": "dft", "energy_above_hull_meV_per_atom": 40, "magnetic_order": "antiferromagnetic"}, "notes_on_the_results": {"notes": ["At Np the calculation gives a quadrupole coupling eQVzz of +16.43 mm/s, from Vzz = +8.40 at 55° to its shortest bond (to Se) and η = 0.58, with Vzz in 10²¹ V/m².", "No quadrupole coupling is given as a value, since the f shell may be partly filled, and this calculation can't be relied on for which of its orbitals are filled.", "No hyperfine field is given, since at Np it usually comes mostly from the 5f electrons' orbital moment, which needs spin–orbit coupling."]}, "run_times": {"this_property": ["r²SCAN+rVV10 single point with electric field gradients (24 atoms, 75 k-points, spin-polarised, 800 eV cutoff): 24 min on 32 vCPUs (Intel Xeon)."]}}